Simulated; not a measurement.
{"formula": "Cu(O2)F3", "space_group": "P2/m", "property": "refractive index and optical absorption", "method": {"name": "r²SCAN+rVV10 by independent particles, moved to HSE06's gap, without excitons, local fields, phonons or spin–orbit coupling", "program": "dft", "known_error": "We have no test on magnets, and in our tests on 54 other crystals with direct gaps over 1.2 eV, it missed the refractive index measured below the gap by 3% on average."}, "notes": ["Local fields, which are strong in an O–O pair, would lower the index most along its bond, and can halve the birefringence.", "HSE06 can hold up moments and open a false gap in a compound of more than divalent copper that is really a metal.", "The onsets share the error of HSE06's gap. In our tests on nine magnetic oxides of copper, HSE06's gap was always wider than the measured one, by 1.4 eV on average.", "The remaining notes are on the crystal's structure and ground state.", "Without a U, the gap in r²SCAN+rVV10 of a compound with moments on an open d shell can be several times too narrow.", "r²SCAN+rVV10 can choose the wrong magnetic order, or give one to a crystal that really has none."], "caution": "Some of these results are doubtful; see the notes after them.", "values": {"refractive_index_at_long_wavelengths": 2.94, "electronic_permittivity": 8.94, "refractive_index_at_589_nm": 1.32, "refractive_index_at_589_nm_by_polarisation": {"nearly perpendicular to the ab plane": 0.0, "along b": 1.14, "at 9° from a": 2.83}, "birefringence_at_long_wavelengths": 1.317, "birefringence_at_589_nm": 2.834, "abbe_number": null, "onset_of_direct_absorption_at_1_per_μm_eV": 0.88, "onset_above_band_gap_eV": 0.01, "onset_of_direct_absorption_at_10_per_μm_eV": 0.91, "direct_absorption_at_589_nm_per_μm": 0, "efficiency_of_an_ideal_solar_cell_0.5_μm_thick_by_direct_absorption_percent": 17.2}, "structure": {"cell": {"a": 3.765, "b": 2.898, "c": 6.65, "beta": 96.1}, "sites": [["Cu", "1a", 0, 0, 0], ["O", "2m", 0.3454, 0, 0.5116], ["F", "1d", 0.5, 0, 0], ["F", "2n", 0.0374, 0.5, 0.1875]], "relaxed_in": "r²SCAN+rVV10", "starting_structure": "a calculated one from the Alexandria database"}, "ground_state": {"method": "r²SCAN+rVV10", "program": "dft", "energy_above_hull_meV_per_atom": 26, "magnetic_order": "antiferromagnetic"}, "notes_on_the_results": {"notes": ["Every transition is moved up by 0.59 eV, which makes the least direct gap 0.88 eV, as in HSE06. That is also its band gap, to within 0.02 eV.", "The transition across r²SCAN+rVV10's least direct gap is weak: its Kane energy 2|p|²/m is 0.04 eV, as a mean over polarisations. The first transition at that point whose mean Kane energy is 1 eV or more lies 1.71 eV higher. But absorption is strong just above that gap, so the transition across the least direct gap doesn't describe the edge.", "The polarisations' onsets lie close together: their spread, from where one reaches 1 per μm to where all do, is 0.02 eV.", "Up to 8 eV, the mean ε₂, smoothed, has peaks of 24 at 1.1 eV, 7.8 at 2.7 eV and 3.8 at 4.2 eV.", "Light of 589 nm lies above the direct gap, so the index there is the real part of a complex one, which we haven't tested and which can change fast with the wavelength. The mean index rises by 1.8500 from 656 to 486 nm, for an Abbe number of 0.2, which doesn't count, since the crystal absorbs at or near those wavelengths.", "The mean indices, the absorption, its onsets and the efficiency are from n and k averaged over the three principal polarisations, whose permittivities are the eigenvalues of the complex tensor. The electronic permittivity is the mean of those eigenvalues in the static limit, and so needn't be the mean index squared. At 589 nm the three polarisations have indices of 0.00, 1.14 and 2.83, and coefficients 4πk/λ of 11, under 0.01 and under 0.01 per μm. Where the polarisations differ much, a real film or powder can be far from their mean, depending on its grains' size and orientation. For the first polarisation, ε₁ is negative, with next to no ε₂, so no transition absorbs that light and it is reflected. The index, which is the real part of a complex one, is then nearly zero. The coefficient only says how fast the light dies away inside the crystal, and counts as zero in the mean. Strong transitions at lower photon energies push at least one polarisation's ε₁ near or below zero there. Local fields and those transitions' lifetimes would move and weaken that resonance, so the values at this wavelength are only rough.", "Sunlight (AM1.5G) offers 52.1 mA/cm² above the band gap of 0.87 eV, of which a film 500 nm thick on a mirror, with no reflection at its front, absorbs 32.4. With only the radiative loss of a perfect absorber with that gap, a film's efficiency would be 17.2%. That is as uncertain as the absorption near the edge.", "At photon energies where a polarisation has a negative ε₁ and an ε₂ under 0.05, it reflects light and hardly absorbs it, so its k counts as zero in the absorption, the onsets and the efficiency. That holds for a uniform film, and for these smeared lines, which have no far tails. Lines with tails could absorb much of that light, and so could a film of very fine grains, unless all three ε₁ are negative. Counting that k would raise the efficiency from 17.2 to 25.2%. Part of the solar current comes from photon energies at which a polarisation has a negative ε₁, and a flat face would reflect over 90% of its light. Leaving those k out would lower the efficiency from 17.2 to 13.9%.", "The shift exceeds the gap that it corrects, so the strength of the absorption near the edge is uncertain. Where that absorption is strong, the index is uncertain too, even at long wavelengths. In a magnet one shift for all transitions is crude, and those within an ion's own shell, which colour many such crystals, are missing. Local fields would lower the index and the absorption most for light polarised perpendicular to its layers. In our tests on four layered semiconductors, that index less the one within the layers was 0.2 to 0.6 too high, so a large birefringence may be half the real one, and a small one many times too small or of the wrong sign.", "The remaining notes are on the crystal's structure and ground state.", "The crystal's relaxation began in space group P-1 with 6 atoms in the primitive cell, and ended within 0.03 Å of the higher symmetry of space group P2/m."]}, "run_times": {"this_property": ["HSE06 single point with band energies, 2 runs (12 atoms, 63 k-points, spin-polarised): 34 s (bands at 12 k-points) and 41 s (bands at 8 k-points) on 16 vCPUs (AMD EPYC).", "PBEsol+U single point, 6 runs (12 atoms, 18 k-points, spin-polarised): 6 to 10 s each on 4 vCPUs (AMD EPYC), summing to 48 s.", "PBEsol+U search for the lowest filling of the orbitals (12 atoms, 18 k-points, spin-polarised, light settings): 60 s on 4 vCPUs (AMD EPYC).", "HSE06 single point with band energies (12 atoms, 63 k-points, bands at 12 k-points, spin-polarised): 4.5 min on 16 vCPUs (AMD EPYC).", "r²SCAN+rVV10 single point with independent-particle optics, 2 runs (12 atoms, 720 k-points, spin-polarised): 81 s (1 k-point for the optics, 15 empty bands) and 6.5 min (34 empty bands) on 16 vCPUs (AMD EPYC).", "Together these used 3.8 vCPU-hours."]}}